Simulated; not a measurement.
{"formula": "Sr3YFeO6", "space_group": "R-3c", "property": "surface energy and band edges", "of": {"face": "(1 0 -1 1)", "termination": "half a plane of Fe, with O at 0.30 Å beneath it as cut"}, "method": {"name": "r²SCAN+U (U = 2.5 eV on Fe) on a slab, with HSE06 for the band edges that are marked so", "program": "dft", "known_error": "Magnets with a gap are untested, and on ten faces of other crystals ionisation energies were on average 0.8 eV too low in r²SCAN and 0.4 eV off in HSE06, and up to 1.7 and 1.1 too low. No slab in those tests had a U."}, "notes": ["The slab was started in the crystal's magnetic order, and no other was tried at the face.", "The band edges are the crystal's own, and leave out the face's states in the gap.", "The moments are sizes, for each element's outermost atoms, however deep those lie. Each is within a sphere whose radius is about 0.4 of its atom's shortest bond, so a change in that bond at the face changes the value by that alone.", "The cut leaves half of one plane on each side, and a face that ends in a whole plane can have very different values.", "The cut breaks 17.3 Sr–O (2.53 to 2.69 Å), 6.5 Fe–O (2.06 Å) and 4.3 Y–O (2.27 Å) bonds per nm², for the two new faces together.", "With a U, the d or f electrons at a face may have several states, and no other was sought.", "The slab is bare and stoichiometric. A learned potential (PET-OMat) chose its cut and starting positions, from which r²SCAN+U relaxed it, with its middle held. A reconstruction may have been missed.", "The remaining notes are on the crystal's structure and ground state.", "In our tests on oxides, the gap in r²SCAN with a U missed measured ones by 0.5 eV on average, and was about as often too wide as too narrow.", "r²SCAN+U can choose the wrong magnetic order, or give one to a crystal that really has none."], "caution": "Some of these results are doubtful; see the notes after them.", "structure": {"cell": {"a": 9.804, "c": 11.37}, "sites": [["Sr", "18e", 0.3664, 0, 0.25], ["Fe", "6b", 0, 0, 0], ["Y", "6a", 0, 0, 0.25], ["O", "36f", 0.021, 0.176, 0.3889]], "relaxed_in": "r²SCAN+U (U = 2.5 eV on Fe)", "starting_structure": "a guess, made by putting other elements into a known structure and scaling its cell", "slab": {"atoms": 132, "thickness_A": 20.4, "surface_cell": {"a": 9.46, "b": 9.8, "gamma": 90.0}}}, "values": {"surface_energy_J_per_m2": 1.53, "ionisation_energy_eV": 4.85, "electron_affinity_eV": 2.42, "ionisation_energy_hse06_eV": 5.42, "electron_affinity_hse06_eV": 2.0, "gap_at_face_eV": 0.85, "filled_surface_states_above_valence_top_eV": 0.31, "empty_surface_states_below_conduction_bottom_eV": 1.26, "tensile_surface_stress_averaged_over_directions_N_per_m": -0.3, "outer_atoms_move_out_from_slab_middle_A": {"Fe": -0.23}, "moment_within_spheres_of_topmost_atoms_μB": {"Fe": 3.17}, "their_moment_within_spheres_in_the_crystal_μB": {"Fe": 3.97}}, "ground_state": {"method": "r²SCAN+U", "program": "dft", "energy_above_hull_meV_per_atom": 27, "magnetic_order": "antiferromagnetic"}, "notes_on_the_results": {"notes": ["Another cut of this face, which the learned potential puts about as low or lower, wasn't calculated to the end or failed a check."]}, "run_times": {"this_property": ["The learned potential PET-OMat, first guess at the structure, which DFT may not use (44 atoms): 9 s on 4 vCPUs (AMD EPYC).", "The learned potential PET-OMat, screening and relaxations of candidate slabs, 4 runs: from 60 s (at most 96 atoms, 1 face) to 6.4 min (at most 200 atoms, 7 faces) on 16 vCPUs, summing to 11 min.", "r²SCAN+U relaxation in a fixed cell, 6 runs (spin-polarised, cell with vacuum): from 3.3 min (88 atoms, 4 k-points, 8 steps) to 11 min (220 atoms, 4 k-points, 4 steps) on 16 vCPUs, summing to 44 min.", "r²SCAN+U relaxation in a fixed cell (132 atoms, 16 k-points, spin-polarised, cell with vacuum, 9 steps): 12 min on 32 vCPUs (AMD EPYC).", "r²SCAN+U single point, 16 runs (spin-polarised): from 35 s (44 atoms, 30 k-points) to 17 min (88 atoms, 36 k-points, cell with vacuum) on 16 vCPUs, summing to 1.9 h.", "r²SCAN+U single point, 5 runs (spin-polarised): from 6.1 min (44 atoms, 360 k-points) to 30 min (132 atoms, 36 k-points, cell with vacuum) on 32 vCPUs, summing to 87 min.", "r²SCAN+U single point with band energies, 3 runs (spin-polarised): from 10 s (44 atoms, 16 k-points, bands at 1 k-point) to 9.9 min (220 atoms, 6 k-points, bands at 14 k-points, cell with vacuum) on 16 vCPUs (AMD EPYC), summing to 17 min.", "HSE06 single point with band energies (44 atoms, 16 k-points, bands at 2 k-points, spin-polarised): 3.1 min on 32 vCPUs (Intel Xeon).", "HSE06 single point, 2 runs (spin-polarised, cell with vacuum): 4.8 min (88 atoms, 4 k-points) and 13 min (132 atoms, 2 k-points) on 16 vCPUs.", "HSE06 single point, with its SCF unconverged (88 atoms, 9 k-points, spin-polarised, cell with vacuum): 20 min on 32 vCPUs (AMD EPYC).", "HSE06 single point, unfinished (88 atoms, 9 k-points, spin-polarised, cell with vacuum): 20 h on 32 vCPUs (Intel Xeon).", "Together these used 759 vCPU-hours.", "These runs were for 5 cuts of its faces together."]}}